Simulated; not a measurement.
{"formula": "Ti3MnIr2", "space_group": "P4/mmm", "property": "optical response and colour of a metal", "method": {"name": "r²SCAN", "program": "dft", "known_error": "In our tests on 21 metals, its reflectance near 633 nm missed the measured one by 4 percentage points in the median, but by 19 to 28 in copper, TiN and AuAl₂, and in an earlier test by 38 in VN."}, "notes": ["The spectrum is that of independent particles, without local fields or spin–orbit coupling. The free electrons' damping isn't calculated, but taken as 0.1 eV. The transitions between bands are smeared by 0.1 eV, and their lifetimes, which would smooth peaks and dips, are left out.", "A reflectance is a flat surface's at normal incidence, and the colour is that of its mirror reflection in daylight. They and ε are means over polarisations. The film is free-standing and has that mean ε, and the sunlight is AM1.5G. The sphere is far smaller than the wavelength, and a value for a range is a mean over photon energy.", "The lowest plasmon is taken as the first energy at which ε₁ rises through zero with an ε₂ under 2, or under 5 if that zero is sharp. The strongest peak of energy loss can lie far higher. Over 8 eV ε₁ often grazes zero, so the plasmon can be many eV wide, and another zero could have counted. Its energy hasn't been tested against measurement."], "values": {"unscreened_plasma_energy_of_free_electrons_eV": 3.87, "least_unscreened_plasma_energy_over_polarisations_eV": 2.56, "polarisation_of_plasmon_and_onset": "across c", "lowest_plasmon_eV": 13.27, "interband_onset_eV": null, "reflectance_percent": {"450 nm": 55, "550 nm": 57, "633 nm": 57, "650 nm": 57}, "permittivity_at_633_nm": {"ε1": 12, "ε2": 33}, "interband_ε2": {"0.5 eV": 41, "0.75 eV": 24, "1 eV": 19, "1.25 eV": 23, "1.5 eV": 28, "2 eV": 33, "3 eV": 23, "5 eV": 15}, "colour_CIELAB": {"L*": 80, "a*": -1, "b*": 2, "C*": 2}, "sunlight_absorbed_by_an_opaque_piece_percent": 43, "daylight_through_a_10_nm_film_percent": 14, "width_of_hyperbolic_range_eV": 0.0, "absorption_of_a_small_sphere_in_water_um2_per_um3": {"400 to 700 nm": 8.8, "700 to 1350 nm": 3.4}, "mean_interband_ε2_from_800_to_2500_nm": 25}, "structure": {"cell": {"a": 3.049, "c": 9.163}, "sites": [["Ti", "1a", 0, 0, 0], ["Ti", "2g", 0, 0, 0.347], ["Mn", "1d", 0.5, 0.5, 0.5], ["Ir", "2h", 0.5, 0.5, 0.1695]], "relaxed_in": "r²SCAN", "starting_structure": "a calculated one from the Alexandria database"}, "ground_state": {"method": "r²SCAN", "program": "dft", "energy_above_hull_meV_per_atom": 48, "magnetic_order": "none"}, "notes_on_the_results": {"notes": ["The free electrons' plasma energy is 3.87 eV (4.4 across c and 2.6 along c). The plasmon is given for light polarised across c, where the crystal conducts best. That polarisation's ε₁ first rises through zero at 0.93 eV, but with an ε₂ of 21 that is too damped to count as a plasmon. The lowest zero that is sharp, or has little loss, is the plasmon at 13.27 eV.", "Up to 8 eV, the mean ε₂ of the transitions between bands has a local peak of 33 at 1.8 eV. For light polarised across c, the ε₂ of the transitions between bands is already over 1 at 0.3 eV, the lowest energy that is looked at, so no onset is given. A clear window, in which it stays under 1 just above the plasmon, is looked for only where the plasmon lies under 5 eV.", "At 633 nm, depending on the polarisation, it reflects 56% across c and 61% along c, a contrast of 5 points.", "The absorption of a small sphere of it in water has no strong, clear peak between 0.5 and 5 eV, but rises to 32 μm² per μm³ by 5 eV. The sphere's plasmon needs ε₁ near −3.5 and a small ε₂.", "From 0.65 eV to 0.92 eV, ε₁ is negative for one polarisation and positive for another, and that is the widest of several such stretches. But to count as hyperbolic it has to be larger in size than ε₂ in both, and no such range is 0.05 eV wide. Within that stretch it comes nearest at 0.81 eV, where ε is −10 + 25i across c and 11 + 26i along c."]}, "run_times": {"this_property": ["r²SCAN single point with independent-particle optics (6 atoms, 726 k-points, 363-point k-mesh for the optics, 102 bands, k·p interpolation between the k-points): 58 s on 4 vCPUs (AMD EPYC)."]}}